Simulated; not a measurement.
{"formula": "C10H12Br6N4O", "space_group": "Fdd2", "property": "Bader charges", "method": {"name": "r²SCAN+rVV10, with Bader's analysis of the density", "program": "our DFT code", "known_error": "In our tests on over 100 crystals, our DFT code's and VASP's mean charges of an element differed by 0.01 e in the median, and by about 0.3 e at most, in perchlorates, where our DFT code's match a calculation with all the electrons."}, "notes": ["Sites are numbered by element in the order of the structure's list, and are given only where an element's atoms differ by 0.05 e or more.", "A Bader charge is not an oxidation state: in a salt it's usually smaller, and in an alloy it also counts how the atoms share the space.", "Our own script averages the atoms' charges, and gives any maximum of the density on a bond between two like atoms of a non-metal or metalloid to those atoms.", "The remaining notes are on the crystal's structure and ground state.", "In a crystal of molecules, the gap in r²SCAN+rVV10 was typically 35 to 45% narrower than by G₀W₀ in our tests."], "values": {"mean_charges_e": {"C": 0.31, "H": 0.39, "O": -1.24, "N": -1.25, "Br": -0.26}, "charges_of_unlike_sites_e": {"C1": 0.02, "C2": 0.04, "C3": 0.61, "C4": 0.34, "C5": 0.56, "H1": 0.1, "H2": 0.6, "H3": 0.13, "H4": 0.48, "H5": 0.53, "H6": 0.48, "N1": -1.3, "N2": -1.2, "Br1": -0.04, "Br2": -0.71, "Br3": -0.04}, "mean_basin_volumes_Å3": {"C": 9.7, "H": 4.1, "O": 20.2, "N": 14.7, "Br": 36.9}}, "structure": {"cell": {"a": 12.014, "b": 48.548, "c": 6.177}, "sites": [["C", "16b", 0.0573, 0.077, 0], ["C", "16b", 0.0581, 0.1054, 0.9804], ["C", "16b", 0.0903, 0.3247, 0.9197], ["C", "16b", 0.1099, 0.0612, 0.8431], ["C", "16b", 0.1122, 0.1164, 0.8007], ["H", "16b", 0.0171, 0.0672, 0.1375], ["H", "16b", 0.0525, 0.4912, 0.7487], ["H", "16b", 0.0188, 0.1185, 0.1002], ["H", "16b", 0.048, 0.2768, 0.1627], ["H", "16b", 0.0673, 0.023, 0.9801], ["H", "16b", 0.1062, 0.0212, 0.7211], ["O", "8a", 0, 0, 0.1471], ["N", "16b", 0.0897, 0.3516, 0.8974], ["N", "16b", 0.1203, 0.0317, 0.8643], ["Br", "16b", 0.0154, 0.3039, 0.7038], ["Br", "16b", 0.1223, 0.2249, 0.8002], ["Br", "16b", 0.122, 0.1552, 0.7699]], "relaxed_in": "r²SCAN+rVV10", "starting_structure": "a measured one from the Crystallography Open Database"}, "ground_state": {"method": "r²SCAN+rVV10", "program": "our DFT code", "energy_above_hull_meV_per_atom": 218, "magnetic_order": "none"}, "run_times": {"this_property": ["Our DFT code, r²SCAN+rVV10 single point with Bader charges (66 atoms, 72 k-points): 63 s on 16 vCPUs (AMD EPYC)."]}}